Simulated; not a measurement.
{"material": "amorphous Mg₅₀Si₅₀ oxide", "family": "silicate glasses and oxynitrides", "design": {"base": "Si", "second": "Mg", "second_percent": 50, "third": null, "third_percent": 0, "fourth": null, "fourth_percent": 0, "nitrogen": 0}, "nominal_atomic_percent": {"Mg": 20.0, "O": 60.0, "Si": 20.0}, "method": "One cell of this glass, which learned potentials quenched from the melt and DFT then relaxed. One cell's values scatter about the glass's. Springs kept the hot anions from pairing. So fast a quench leaves more disorder than a real glass has, and the composition may really crystallise or unmix. VASP then calculated the cells in r²SCAN+rVV10 at one k-point, without spin. A cell counts as relaxed if no force is over 0.15 eV/Å. A learned potential proposes how the ions follow a strain or a field, and directions in which it slides are pinned. That can leave one cell's modulus a fifth too high. The moduli are Voigt's averages, an upper bound. Neighbours are counted within 1.32 times the cation's usual distance to its three nearest anions, and their means are over the cations. The mean bond length averages each kind of bond's median. The formation energy is from the elements' crystals and molecules, whose runs had their own cutoff and k-meshes, with no correction. The electrons' responses are plain r²SCAN's. The spectrum is of independent electrons on a finer mesh, with the empty bands raised by HSE06's shift. Tauc's line is fitted where α is 30,000 to 200,000 per cm, and no gap is given where it ends well below the cells' lowest transitions. The index is at 633 nm, from ε∞ in a finite field, with that spectrum's dispersion.", "check_against_measurements": {"summary": "Against measurements on dense films and bulk glasses of oxides and oxynitrides, this method's mean error, and its root-mean-square error in a change, were: density 1% low and 5% (45 cases); Young's modulus 18% low and 21% (29 cases); index 1% high and 3% (34 cases); dielectric constant κ 3% low and 37% (76 cases); Tauc gap 13% low and 23% (31 cases, and 1 with no value). Over amorphous materials of all sorts, they were 1% high and 2% for 50 bond lengths, and 1% high and 13% for 53 coordination numbers. No formation energy or thermal conductivity was compared.", "properties": {"density": {"bar": "met", "least_change_taken_as_resolved": "12%"}, "Young's modulus": {"bar": "missed, with an error in a change of 21% (23% among films), against a bar of 11% and 64% for predicting no change", "least_change_taken_as_resolved": "26%"}, "refractive index": {"bar": "missed, with an error in a change of 4.1% among films, against a bar of 3.5% and 19% for predicting no change", "least_change_taken_as_resolved": "7%"}, "dielectric constant κ": {"bar": "missed, with an error in a change of 37% (45% among films), against a bar of 15% and 90% for predicting no change", "least_change_taken_as_resolved": "45%"}, "Tauc gap": {"bar": "missed, with an error in a change of 23%, against a bar of 9% and 39% for predicting no change", "least_change_taken_as_resolved": "26%"}, "mean bond length": {"bar": "missed, with an error in a change of 2.7% among films, against a bar of 2% and 22% for predicting no change", "least_change_taken_as_resolved": "4%"}, "mean coordination number": {"bar": "missed, with an error in a change of 13% (15% among films), against a bar of 10% and 69% for predicting no change", "least_change_taken_as_resolved": "17%"}}}, "atoms_in_the_cell": {"Mg": 20, "O": 60, "Si": 20}, "density_g_per_cm3": 2.805, "youngs_modulus_gpa": 96.85, "mean_coordination": 4.375, "mean_bond_length_angstrom": 1.847, "formation_energy_ev_per_atom": -2.976, "bulk_modulus_gpa": 77.688, "shear_modulus_gpa": 37.474, "failures": [], "structure_from_the_learned_potential": {"cubic_cell_side_angstrom": 10.615, "positions_angstrom": {"Mg": [[1.187, 2.4, 9.826], [2.878, 0.121, 0.511], [3.425, 8.666, 6.321], [5.171, 3.96, 3.98], [9.238, 6.937, 2.798], [2.914, 10.148, 3.348], [5.974, 10.455, 9.661], [10.478, 3.891, 5.404], [6.637, 3.236, 6.999], [10.312, 4.737, 8.5], [6.418, 1.493, 2.035], [0.894, 8.231, 4.815], [10.338, 3.281, 2.298], [8.056, 5.25, 0.528], [6.606, 6.787, 3.363], [3.817, 2.109, 8.784], [7.93, 1.54, 5.091], [8.972, 9.032, 7.484], [5.88, 6.588, 7.771], [0.886, 0.455, 6.084]], "O": [[10.451, 7.951, 8.497], [7.639, 3.564, 10.246], [8.222, 2.122, 6.973], [1.571, 0.437, 9.509], [8.769, 1.315, 9.548], [0.486, 1.609, 2.703], [6.91, 5.077, 6.701], [1.162, 2.357, 5.594], [2.393, 8.522, 8.88], [9.749, 8.771, 5.58], [8.314, 2.067, 1.662], [5.96, 2.411, 5.205], [8.395, 5.84, 4.59], [8.486, 8.375, 10.101], [5.285, 8.387, 6.798], [9.119, 4.937, 2.272], [6.133, 9.031, 0.502], [5.011, 6.189, 4.408], [0.775, 4.469, 3.651], [10.257, 3.099, 0.282], [6.101, 1.482, 0.077], [7.093, 9.771, 8.215], [7.964, 7.328, 6.982], [10.479, 2.784, 8.244], [5.002, 3.904, 0.246], [9.643, 5.143, 6.708], [4.838, 2.652, 2.466], [3.173, 8.396, 4.402], [5.071, 7.98, 2.663], [6.472, 6.688, 9.692], [2.028, 9.358, 1.666], [1.031, 10.212, 4.249], [4.012, 0.009, 9.205], [5.623, 2.841, 8.557], [10.127, 9.807, 2.014], [2.063, 4.555, 6.549], [3.185, 3.84, 4.37], [1.471, 5.963, 8.589], [4.256, 10.382, 1.794], [2.452, 10.316, 7.009], [0.401, 7.611, 3.032], [2.814, 6.218, 3.086], [7.998, 8.211, 3.674], [0.232, 7.73, 0.483], [3.709, 2.412, 6.533], [6.724, 4.62, 3.087], [2.684, 4.055, 1.785], [6.582, 10.357, 2.827], [9.098, 0.219, 4.122], [3.121, 2.054, 0.292], [9.444, 5.874, 9.861], [5.33, 0.41, 6.752], [9.982, 0.252, 7.373], [2.54, 3.609, 8.887], [7.354, 9.955, 5.645], [1.686, 7.661, 6.523], [4.084, 5.739, 7.886], [8.844, 3.224, 4.331], [7.552, 6.925, 1.452], [3.849, 0.697, 4.531]], "Si": [[4.708, 1.385, 5.622], [9.789, 7.438, 9.93], [9.371, 1.607, 8.015], [6.088, 2.976, 10.08], [5.532, 9.475, 2.041], [8.257, 5.907, 6.318], [1.38, 7.527, 8.074], [8.532, 9.315, 4.673], [7.082, 7.731, 0.092], [8.8, 2.376, 0.176], [3.912, 3.114, 1.233], [8.225, 4.508, 3.577], [2.5, 3.212, 5.754], [2.729, 4.968, 8.031], [6.252, 9.674, 6.857], [3.977, 7.182, 3.689], [2.289, 4.693, 3.219], [0.626, 8.628, 1.781], [2.552, 10.149, 8.606], [10.518, 0.25, 3.203]]}}, "structure_relaxed_by_dft": {"cubic_cell_side_angstrom": 10.593, "positions_angstrom": {"Mg": [[1.196, 2.391, 9.823], [2.888, 0.115, 0.502], [3.419, 8.647, 6.303], [5.164, 3.976, 3.989], [9.226, 6.917, 2.803], [2.909, 10.14, 3.332], [5.972, 10.444, 9.649], [10.454, 3.877, 5.43], [6.625, 3.23, 6.987], [10.288, 4.709, 8.51], [6.386, 1.499, 2.053], [0.905, 8.213, 4.798], [10.351, 3.299, 2.285], [8.049, 5.229, 0.542], [6.597, 6.763, 3.354], [3.803, 2.087, 8.736], [7.916, 1.537, 5.091], [8.962, 9.015, 7.466], [5.862, 6.574, 7.739], [0.87, 0.437, 6.062]], "O": [[10.43, 7.932, 8.467], [7.62, 3.557, 10.224], [8.202, 2.114, 6.967], [1.565, 0.432, 9.488], [8.748, 1.301, 9.536], [0.5, 1.614, 2.667], [6.891, 5.069, 6.676], [1.149, 2.331, 5.573], [2.395, 8.49, 8.856], [9.742, 8.759, 5.561], [8.28, 2.065, 1.671], [5.952, 2.403, 5.192], [8.397, 5.828, 4.586], [8.469, 8.363, 10.077], [5.275, 8.37, 6.772], [9.113, 4.921, 2.27], [6.135, 9.025, 0.51], [5.005, 6.173, 4.407], [0.761, 4.477, 3.675], [10.231, 3.1, 0.279], [6.071, 1.489, 0.092], [7.085, 9.755, 8.203], [7.944, 7.332, 6.958], [10.468, 2.768, 8.229], [4.977, 3.915, 0.251], [9.621, 5.136, 6.722], [4.813, 2.671, 2.473], [3.167, 8.389, 4.389], [5.067, 7.963, 2.655], [6.442, 6.685, 9.656], [2.036, 9.341, 1.656], [1.034, 10.191, 4.221], [4.008, 10.592, 9.186], [5.604, 2.835, 8.538], [10.106, 9.788, 1.994], [2.035, 4.53, 6.537], [3.178, 3.837, 4.364], [1.46, 5.939, 8.575], [4.263, 10.376, 1.795], [2.442, 10.289, 6.986], [0.406, 7.596, 3.02], [2.815, 6.211, 3.073], [7.98, 8.189, 3.666], [0.242, 7.712, 0.468], [3.701, 2.406, 6.52], [6.718, 4.614, 3.085], [2.64, 4.046, 1.78], [6.583, 10.34, 2.845], [9.092, 0.23, 4.112], [3.107, 2.046, 0.293], [9.416, 5.859, 9.843], [5.316, 0.411, 6.748], [9.96, 0.238, 7.359], [2.541, 3.591, 8.87], [7.344, 9.952, 5.632], [1.689, 7.628, 6.498], [4.066, 5.735, 7.845], [8.833, 3.208, 4.343], [7.54, 6.906, 1.445], [3.843, 0.692, 4.518]], "Si": [[4.7, 1.38, 5.61], [9.769, 7.423, 9.9], [9.354, 1.595, 8.005], [6.063, 2.981, 10.063], [5.536, 9.46, 2.044], [8.241, 5.903, 6.308], [1.377, 7.498, 8.051], [8.518, 9.303, 4.657], [7.065, 7.716, 0.086], [8.775, 2.364, 0.184], [3.884, 3.117, 1.233], [8.22, 4.488, 3.579], [2.485, 3.192, 5.734], [2.72, 4.951, 8.011], [6.244, 9.656, 6.843], [3.973, 7.173, 3.683], [2.273, 4.694, 3.22], [0.632, 8.608, 1.765], [2.545, 10.117, 8.585], [10.5, 0.26, 3.18]]}}, "run_times": ["melt and quench on the learned potential PET-MAD-S 1.6, 6 runs (100 atoms): 4,687 to 4,947 s each on 4 vCPUs (AMD EPYC).", "r²SCAN+rVV10 relaxation in VASP, 6 runs (100 atoms): 198 to 355 s each on 16 vCPUs (AMD EPYC, Intel Xeon).", "r²SCAN response to a field in VASP, 4 runs (100 atoms): 458 to 1,205 s each on 16 vCPUs (AMD EPYC, Intel Xeon).", "r²SCAN+rVV10 force constants in VASP, 4 runs (100 atoms): 346 to 596 s each on 16 vCPUs (AMD EPYC, Intel Xeon).", "r²SCAN+rVV10 elastic constants in VASP, 6 runs (100 atoms): 401 to 882 s each on 16 vCPUs (AMD EPYC, Intel Xeon).", "HSE06 levels in VASP, 4 runs (100 atoms): 88 to 197 s each on 16 vCPUs (AMD EPYC, Intel Xeon).", "r²SCAN optical spectrum in VASP, 4 runs (100 atoms): 349 to 568 s each on 16 vCPUs (AMD EPYC, Intel Xeon)."]}